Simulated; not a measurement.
{"material": "amorphous Si₀.₆Tb₀.₄O₁.₈ on monolayer WS₂", "family": "amorphous insulators on monolayer channels", "design": {"channel": "WS2", "host": "Si", "guest": "Tb", "share": 0.4, "nitrogen": 0}, "what": "one periodic stack of amorphous Si₀.₆Tb₀.₄O₁.₈ and monolayer WS₂, with two interfaces", "formula": "Tb16W12H8O76S24Si24", "method": "A stack is periodic, with one perfect trigonal prismatic sheet of 12 formula units between the two faces of a film of the insulator. The film was melted and quenched alone by the learned potential PET-MAD, with every mass set to 25 u, and four hydrogens on each face, which extra anions balance (two H₂O in an oxide). Restraints kept it within 21 Å, the anions apart, and each hydrogen on an anion near its face. That potential, with D3's dispersion, laid the sheet on the film and set the stack's height. Then r²SCAN+rVV10 relaxed its atoms for up to about eight steps at Γ, and r²SCAN at one other k-point lined up the sheet and the film's middle by the potentials at their atoms. The insulator's edges are medians over 6 cells of the glass alone, which PET-MAD quenched and r²SCAN relaxed. They are from PBE0 with 1/ε∞ of exact exchange, in one snapshot of PET-MAD's zero-point and 300 K vibrations. The sheet is cut from the 2H crystal, as r²SCAN+rVV10 relaxes that. Its edges are the free sheet's in HSE06, each moved as spin–orbit coupling moves r²SCAN's. The code is our DFT code, but for the crystal, the spin–orbit shifts and the glass's ε∞, which are VASP's.", "check_against_measurements": {"summary": "This method failed its check, against 20 barriers for holes by photoemission on MoS₂ and WS₂ of one or more layers. A change of insulator was 1.31 eV off (root mean square), where 0.5 was allowed and predicting no change gives 1.28. The values were 1.0 eV off, and the worst, one each of TiO₂ and ZnO, 2.5 eV. Three changes of channel on silica were 0.95 eV off, against 0.57. Six conduction edges by internal photoemission were from 0.4 eV too low to 1.4 eV too high. These figures are from before hydrogen was tethered to the anions in the melt. The channel's gap, which the barrier for electrons subtracts, is unchecked, as are the density, the permittivity and the bonds.", "properties": {}}, "known_limit": "Where our DFT code holds a lanthanide's 4f shell in the core, it uses pslibrary's PAW files with an added f projector. That projector was set by agreement with VASP, so a repeat in VASP isn't wholly independent.", "caveats": ["The barriers rest on the dipoles of the film's faces, which the potential and the assumed amount of hydrogen set, and the standard errors leave that out. The potential feels no long-range field, and nothing keeps a film unpolarised. So a stack's barriers are for the film's middle, between faces whose own can differ by 2 eV. An insulator that is grown on a sheet may meet it quite differently, and its screening of the sheet's gap isn't included.", "A stack has a gap if r²SCAN gives it over 0.3 eV at its one k-point. The others are averaged in, and the mean is unsound if they are the majority.", "The learned potential treated Tb as Y. DFT has Tb with its 4f shell in the core, so the edges leave out any 4f levels.", "By our own rule, a cell is partly crystallised if its cations' strongest Bragg peak is over half a perfect crystal's. Glassy ones have 0.15 to 0.4 of it, and some lie between.", "The hybrid's gaps of these glasses can miss those of real films by about 2 eV either way. Silica's is 9.9 eV against a measured 8.9 (Afanas'ev and Stesmans, 2000).", "The quick quench leaves defects in some films, such as molecules of water, or silicon with under four anions."], "against_photoemission": "This very pair wasn't compared. In the check's SiO₂ on monolayer WS₂, the barrier for holes is 0.97 eV above one group's measured value. In the check's SiO₂ on multilayer WS₂, the insulator's conduction edge over the channel's valence edge is 0.59 eV above one group's measured value, and the barrier for holes is 0.85 eV above one group's measured value. This design may miss by another amount.", "this_stack": {"electron_barrier_ev": 2.233, "hole_barrier_ev": 3.061, "r2scan_gap_at_one_k_point_ev": 2.405}, "mean_of_all_stacks": {"electron_barrier_ev": 2.504, "hole_barrier_ev": 2.789, "percent_with_a_gap": 100.0}, "partly_crystallised": false, "strongest_bragg_peak_of_the_cations": 0.24, "closest_pair_across_without_hydrogen": {"atoms": "S–O", "angstrom": 2.81}, "hydrogens_on_no_anion": 0, "oxygens_with_two_or_more_hydrogens": 1, "silicons_with_under_four_anions": 0, "quench_ps": 14.4, "structure_from_learned_potential": {"lattice_angstrom": [[10.97, 0.0, 0.0], [-5.485, 9.5, 0.0], [0.0, 0.0, 26.893]], "sites_fractional": [["W", 0.1707, 0.6702, 0.0708], ["S", 0.8373, 0.3364, 0.0122], ["S", 0.8371, 0.3374, 0.1285], ["W", 0.3373, 0.0037, 0.0706], ["S", 0.0055, 0.671, 0.0125], ["S", 0.0035, 0.6702, 0.1287], ["W", 0.1708, 0.1702, 0.0702], ["S", 0.838, 0.8375, 0.0123], ["S", 0.8369, 0.8366, 0.1284], ["W", 0.3377, 0.5035, 0.0702], ["S", 0.0037, 0.1701, 0.0123], ["S", 0.0046, 0.1706, 0.1285], ["W", 0.5043, 0.8367, 0.071], ["S", 0.1708, 0.5043, 0.0124], ["S", 0.1715, 0.504, 0.1285], ["W", 0.5039, 0.3373, 0.0693], ["S", 0.1714, 0.0033, 0.0123], ["S", 0.1711, 0.0042, 0.1286], ["W", 0.6708, 0.6701, 0.0699], ["S", 0.3366, 0.3369, 0.0115], ["S", 0.338, 0.3367, 0.1279], ["W", 0.8381, 0.0036, 0.0707], ["S", 0.5041, 0.6715, 0.0123], ["S", 0.5044, 0.6699, 0.1284], ["W", 0.6708, 0.1712, 0.0706], ["S", 0.3382, 0.8366, 0.0132], ["S", 0.3379, 0.8378, 0.1286], ["W", 0.8374, 0.5035, 0.07], ["S", 0.5035, 0.1686, 0.0124], ["S", 0.5036, 0.1722, 0.1277], ["W", 0.0041, 0.8371, 0.0706], ["S", 0.6716, 0.5038, 0.0112], ["S", 0.6701, 0.5031, 0.1277], ["W", 0.0041, 0.3369, 0.0704], ["S", 0.6713, 0.004, 0.0134], ["S", 0.6705, 0.0045, 0.1288], ["O", 0.4887, 0.8893, 0.7362], ["O", 0.7487, 0.3908, 0.681], ["O", 0.319, 0.9977, 0.6433], ["Tb", 0.9872, 0.6745, 0.2828], ["O", 0.3774, 0.423, 0.4829], ["O", 0.101, 0.5096, 0.5901], ["O", 0.3423, 0.2209, 0.6885], ["Si", 0.0907, 0.5155, 0.4188], ["O", 0.2971, 0.7639, 0.6173], ["O", 0.4697, 0.6577, 0.7837], ["O", 0.2925, 0.1912, 0.5894], ["Si", 0.5723, 0.9442, 0.3719], ["O", 0.9943, 0.4862, 0.7966], ["O", 0.2356, 0.8822, 0.4295], ["O", 0.1429, 0.8542, 0.5657], ["O", 0.3299, 0.3868, 0.7606], ["Si", 0.2108, 0.3336, 0.4711], ["Si", 0.0517, 0.029, 0.3021], ["Tb", 0.8186, 0.5959, 0.4086], ["Si", 0.924, 0.7173, 0.6378], ["O", 0.6029, 0.5331, 0.5673], ["O", 0.4738, 0.2523, 0.7755], ["Tb", 0.4707, 0.3113, 0.5315], ["O", 0.608, 0.225, 0.5119], ["Si", 0.5654, 0.216, 0.3788], ["O", 0.6773, 0.8361, 0.6243], ["O", 0.5418, 0.0021, 0.5778], ["O", 0.5286, 0.1999, 0.322], ["O", 0.6032, 0.1201, 0.6822], ["O", 0.2671, 0.6754, 0.5232], ["Tb", 0.5219, 0.9061, 0.6481], ["O", 0.3801, 0.5818, 0.5911], ["Si", 0.251, 0.8032, 0.3807], ["Si", 0.2639, 0.6247, 0.5803], ["O", 0.0479, 0.0097, 0.3645], ["Tb", 0.8692, 0.2072, 0.3299], ["O", 0.4091, 0.8991, 0.3545], ["O", 0.1768, 0.4605, 0.4549], ["O", 0.5327, 0.6266, 0.3088], ["O", 0.2267, 0.4924, 0.8263], ["Tb", 0.7617, 0.9009, 0.4603], ["O", 0.644, 0.1153, 0.389], ["O", 0.8139, 0.6138, 0.3306], ["Si", 0.4762, 0.0139, 0.8913], ["O", 0.1208, 0.2498, 0.5192], ["O", 0.3059, 0.924, 0.9072], ["O", 0.1577, 0.9356, 0.8266], ["Si", 0.7278, 0.5051, 0.7103], ["O", 0.6823, 0.9597, 0.3299], ["Si", 0.2048, 0.8452, 0.6189], ["O", 0.4292, 0.1437, 0.4151], ["O", 0.8825, 0.6158, 0.5917], ["Si", 0.4117, 0.72, 0.7406], ["Tb", 0.0015, 0.6029, 0.5292], ["Tb", 0.1014, 0.0346, 0.539], ["O", 0.7895, 0.5255, 0.7646], ["Si", 0.3519, 0.0252, 0.4578], ["O", 0.309, 0.2049, 0.8897], ["O", 0.2427, 0.6529, 0.7515], ["O", 0.4506, 0.4629, 0.8495], ["O", 0.9381, 0.4219, 0.2835], ["Si", 0.16, 0.5837, 0.8033], ["O", 0.9442, 0.8682, 0.2817], ["Tb", 0.5591, 0.3448, 0.8568], ["Tb", 0.5431, 0.5994, 0.6385], ["O", 0.6855, 0.3582, 0.406], ["O", 0.0792, 0.7614, 0.6595], ["Si", 0.3674, 0.1635, 0.6358], ["O", 0.9856, 0.1327, 0.295], ["O", 0.7889, 0.5975, 0.4936], ["O", 0.7203, 0.0672, 0.5001], ["Si", 0.6749, 0.2544, 0.6447], ["Si", 0.3729, 0.5002, 0.8079], ["O", 0.7856, 0.2526, 0.6087], ["Si", 0.8307, 0.4383, 0.8061], ["O", 0.2401, 0.6526, 0.3974], ["O", 0.5587, 0.4616, 0.708], ["Si", 0.5803, 0.0652, 0.5234], ["O", 0.8925, 0.1059, 0.4093], ["O", 0.449, 0.9703, 0.4848], ["O", 0.8151, 0.817, 0.5445], ["O", 0.1903, 0.8037, 0.241], ["O", 0.5525, 0.1767, 0.8999], ["Si", 0.2536, 0.8765, 0.8496], ["O", 0.9234, 0.0631, 0.5823], ["O", 0.2982, 0.0997, 0.4969], ["Tb", 0.739, 0.773, 0.326], ["Si", 0.0315, 0.0845, 0.4133], ["O", 0.5604, 0.9323, 0.9042], ["O", 0.974, 0.3813, 0.3891], ["Si", 0.7006, 0.6497, 0.5261], ["O", 0.768, 0.762, 0.4053], ["O", 0.9241, 0.3839, 0.5109], ["O", 0.7922, 0.65, 0.6784], ["O", 0.6008, 0.695, 0.4952], ["O", 0.4799, 0.0426, 0.2214], ["O", 0.1868, 0.7125, 0.8401], ["O", 0.9365, 0.8711, 0.6288], ["O", 0.1739, 0.235, 0.4224], ["O", 0.5353, 0.2568, 0.6191], ["O", 0.2073, 0.0874, 0.2821], ["O", 0.782, 0.4735, 0.8574], ["Si", 0.4201, 0.3245, 0.7356], ["O", 0.445, 0.6814, 0.6863], ["Tb", 0.7966, 0.2615, 0.4527], ["O", 0.0102, 0.5918, 0.4427], ["Tb", 0.9677, 0.2851, 0.57], ["O", 0.9993, 0.9891, 0.4639], ["Tb", 0.3479, 0.0089, 0.2831], ["Si", 0.8285, 0.9023, 0.5975], ["O", 0.1412, 0.7832, 0.3393], ["O", 0.7336, 0.2704, 0.796], ["O", 0.4234, 0.9718, 0.8301], ["O", 0.5552, 0.8447, 0.4187], ["Tb", 0.5571, 0.103, 0.7632], ["Tb", 0.4006, 0.6561, 0.4673], ["H", 0.9865, 0.412, 0.2551], ["H", 0.5695, 0.1275, 0.2204], ["H", 0.4711, 0.5307, 0.2998], ["H", 0.2176, 0.8079, 0.2068], ["H", 0.2892, 0.2814, 0.8923], ["H", 0.6284, 0.9696, 0.9309], ["H", 0.2869, 0.1564, 0.9213], ["H", 0.1815, 0.0276, 0.8391]]}, "structure_after_r2scan": {"lattice_angstrom": [[10.97, 0.0, 0.0], [-5.485, 9.5, 0.0], [0.0, 0.0, 26.893]], "sites_fractional": [["W", 0.1835, 0.714, 0.0846], ["S", 0.8503, 0.3808, 0.0259], ["S", 0.8496, 0.3802, 0.1426], ["W", 0.3505, 0.0481, 0.0844], ["S", 0.017, 0.7142, 0.0263], ["S", 0.0155, 0.7132, 0.1432], ["W", 0.1837, 0.2142, 0.0844], ["S", 0.8508, 0.8809, 0.026], ["S", 0.85, 0.8811, 0.1429], ["W", 0.3502, 0.5478, 0.0843], ["S", 0.0173, 0.2144, 0.026], ["S", 0.0171, 0.2141, 0.1429], ["W", 0.5174, 0.8808, 0.0846], ["S", 0.1833, 0.5477, 0.0261], ["S", 0.1836, 0.5474, 0.1429], ["W", 0.5168, 0.3816, 0.0836], ["S", 0.1836, 0.0473, 0.0259], ["S", 0.1839, 0.0478, 0.1429], ["W", 0.6837, 0.7146, 0.0843], ["S", 0.3494, 0.381, 0.0257], ["S", 0.3506, 0.3811, 0.1426], ["W", 0.851, 0.0477, 0.0843], ["S", 0.5169, 0.7144, 0.026], ["S", 0.5171, 0.714, 0.1429], ["W", 0.683, 0.2143, 0.0842], ["S", 0.3507, 0.8807, 0.0264], ["S", 0.3512, 0.8818, 0.1424], ["W", 0.8497, 0.5471, 0.0843], ["S", 0.5164, 0.2141, 0.0257], ["S", 0.5169, 0.2167, 0.1419], ["W", 0.0169, 0.8809, 0.0846], ["S", 0.6842, 0.5484, 0.0256], ["S", 0.6829, 0.5473, 0.1426], ["W", 0.0168, 0.3807, 0.0844], ["S", 0.684, 0.0475, 0.0262], ["S", 0.6845, 0.048, 0.1425], ["O", 0.4774, 0.8712, 0.733], ["O", 0.7437, 0.3745, 0.6805], ["O", 0.3174, 0.9873, 0.6383], ["Tb", 0.9742, 0.6498, 0.2771], ["O", 0.3745, 0.408, 0.4778], ["O", 0.1027, 0.5004, 0.5877], ["O", 0.3387, 0.2112, 0.683], ["Si", 0.0889, 0.4967, 0.4131], ["O", 0.2968, 0.7552, 0.6122], ["O", 0.4646, 0.6419, 0.7789], ["O", 0.2912, 0.1807, 0.5843], ["Si", 0.5535, 0.9299, 0.3661], ["O", 0.9915, 0.4752, 0.7976], ["O", 0.2263, 0.872, 0.4253], ["O", 0.1387, 0.8408, 0.5614], ["O", 0.3243, 0.3708, 0.7559], ["Si", 0.2082, 0.317, 0.4656], ["Si", 0.0483, 0.0118, 0.294], ["Tb", 0.8362, 0.6004, 0.3979], ["Si", 0.9217, 0.7026, 0.6342], ["O", 0.604, 0.5241, 0.5598], ["O", 0.466, 0.2333, 0.7703], ["Tb", 0.4674, 0.2993, 0.5261], ["O", 0.6055, 0.2127, 0.5065], ["Si", 0.5643, 0.2116, 0.3761], ["O", 0.6745, 0.8212, 0.6199], ["O", 0.5441, 0.9887, 0.5711], ["O", 0.5261, 0.202, 0.3196], ["O", 0.5968, 0.1051, 0.6796], ["O", 0.2603, 0.6632, 0.5184], ["Tb", 0.5199, 0.8938, 0.6428], ["O", 0.3834, 0.5771, 0.5844], ["Si", 0.2299, 0.7817, 0.3778], ["Si", 0.2629, 0.6156, 0.5755], ["O", 0.0608, 0.0009, 0.3562], ["Tb", 0.8572, 0.185, 0.3238], ["O", 0.3856, 0.8845, 0.3493], ["O", 0.174, 0.4436, 0.4499], ["O", 0.5212, 0.622, 0.2931], ["O", 0.2239, 0.4741, 0.8227], ["Tb", 0.758, 0.8906, 0.4505], ["O", 0.6324, 0.1013, 0.3844], ["O", 0.7924, 0.5931, 0.3204], ["Si", 0.4686, 0.0072, 0.8963], ["O", 0.1159, 0.233, 0.5133], ["O", 0.2975, 0.9036, 0.9084], ["O", 0.1524, 0.9111, 0.8255], ["Si", 0.726, 0.4926, 0.7086], ["O", 0.6615, 0.9443, 0.3234], ["Si", 0.2026, 0.8343, 0.6142], ["O", 0.4269, 0.1376, 0.4121], ["O", 0.8774, 0.5995, 0.5884], ["Si", 0.4042, 0.702, 0.7356], ["Tb", 0.9987, 0.5907, 0.5248], ["Tb", 0.0925, 0.017, 0.5325], ["O", 0.7883, 0.5142, 0.763], ["Si", 0.3472, 0.0139, 0.453], ["O", 0.2919, 0.1853, 0.8829], ["O", 0.2344, 0.6293, 0.7469], ["O", 0.4503, 0.4471, 0.8437], ["O", 0.9254, 0.4015, 0.2774], ["Si", 0.1593, 0.5682, 0.8005], ["O", 0.9445, 0.8488, 0.2752], ["Tb", 0.5545, 0.3241, 0.8528], ["Tb", 0.5425, 0.5859, 0.6329], ["O", 0.6887, 0.3537, 0.4019], ["O", 0.0785, 0.7497, 0.6553], ["Si", 0.3656, 0.153, 0.6307], ["O", 0.9686, 0.1032, 0.2879], ["O", 0.7982, 0.597, 0.4862], ["O", 0.7161, 0.0551, 0.491], ["Si", 0.6721, 0.2413, 0.6426], ["Si", 0.3704, 0.4844, 0.8031], ["O", 0.7851, 0.2384, 0.6081], ["Si", 0.828, 0.4298, 0.806], ["O", 0.2377, 0.6398, 0.3945], ["O", 0.5572, 0.4496, 0.7057], ["Si", 0.5785, 0.0525, 0.5166], ["O", 0.8932, 0.0881, 0.3985], ["O", 0.4428, 0.9571, 0.4794], ["O", 0.8133, 0.8071, 0.5392], ["O", 0.2035, 0.791, 0.2522], ["O", 0.5342, 0.1684, 0.9071], ["Si", 0.2554, 0.8624, 0.8497], ["O", 0.9212, 0.05, 0.579], ["O", 0.293, 0.0865, 0.4926], ["Tb", 0.7272, 0.7594, 0.3146], ["Si", 0.033, 0.0693, 0.4048], ["O", 0.5602, 0.9347, 0.9112], ["O", 0.9753, 0.3641, 0.3821], ["Si", 0.7029, 0.6409, 0.5187], ["O", 0.7666, 0.7544, 0.3938], ["O", 0.9178, 0.3672, 0.511], ["O", 0.7929, 0.6359, 0.676], ["O", 0.6028, 0.683, 0.4864], ["O", 0.5199, 0.063, 0.225], ["O", 0.2017, 0.7021, 0.8369], ["O", 0.9315, 0.8548, 0.6246], ["O", 0.1732, 0.2201, 0.4165], ["O", 0.5349, 0.2459, 0.6159], ["O", 0.2024, 0.078, 0.2708], ["O", 0.7778, 0.4653, 0.8568], ["Si", 0.4162, 0.3103, 0.7309], ["O", 0.4407, 0.6666, 0.6812], ["Tb", 0.7987, 0.2605, 0.4483], ["O", 0.0012, 0.5602, 0.4401], ["Tb", 0.9706, 0.2747, 0.569], ["O", 0.9963, 0.9726, 0.4556], ["Tb", 0.3597, 0.0194, 0.2782], ["Si", 0.826, 0.8886, 0.5929], ["O", 0.0847, 0.7239, 0.3484], ["O", 0.7237, 0.2611, 0.7976], ["O", 0.4273, 0.9724, 0.8335], ["O", 0.5416, 0.829, 0.4117], ["Tb", 0.5529, 0.087, 0.761], ["Tb", 0.3961, 0.6424, 0.4631], ["H", 0.9788, 0.3944, 0.25], ["H", 0.5915, 0.1605, 0.2277], ["H", 0.4515, 0.5287, 0.2837], ["H", 0.2357, 0.7713, 0.2215], ["H", 0.273, 0.2626, 0.8816], ["H", 0.6373, 0.9853, 0.9339], ["H", 0.2734, 0.1495, 0.9165], ["H", 0.1674, 0.0008, 0.8372]]}, "definitions": "The barrier for holes is the channel's valence edge less the insulator's, and that for electrons is the insulator's conduction edge less the channel's. By our own rule, the glass's valence edge passes over one filled level for every 20 anions, which in oxides usually puts it 0.2 to 0.7 eV under the highest, and with nitrogen can put it further. Its conduction edge passes over up to as many empty levels that are spread over fewer than ten atoms.", "run_times": ["r²SCAN and HSE06 on the channel in our DFT code, 2 runs (3 to 12 atoms): 22 to 28 s each on 16 vCPUs (AMD EPYC, Intel Xeon).", "melt, quench and vibrations of the glass with PET-MAD, 6 runs (112 atoms): 1,760 to 2,272 s each on 4 vCPUs (AMD EPYC, Intel Xeon).", "r²SCAN relaxation of the glass in our DFT code, 6 runs (112 atoms): 105 to 449 s each on 16 vCPUs (AMD EPYC, Intel Xeon).", "levels of the glass in our DFT code, once with HSE06 and twice with dielectric-dependent PBE0, 6 runs (112 atoms): 232 to 529 s each on 16 vCPUs (AMD EPYC, Intel Xeon).", "melt and quench of the film with PET-MAD, 16 runs (124 atoms): 1,040 to 4,933 s each on 4 vCPUs (AMD EPYC, Intel Xeon).", "relaxation of the sheet on the film with PET-MAD and D3, 16 runs (160 atoms): 317 to 821 s each on 4 vCPUs (AMD EPYC, Intel Xeon).", "r²SCAN+rVV10 relaxation of the stack in our DFT code, 16 runs (160 atoms): 62 to 259 s each on 16 vCPUs (AMD EPYC, Intel Xeon)."]}